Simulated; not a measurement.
{"material": "amorphous SiO₂/largely crystalline HfO₂ with an oxide layer of Po", "family": "dipole layers between amorphous silica and largely crystalline hafnia", "design": {"dopant": "Po", "codopant": null, "share": 50}, "added_cations_1e14_per_cm2": {"Po": 7.26}, "method": "Learned potentials made this structure. NEP89 quenched the two films, and PET-MAD relaxed them, and then, with every mass set to 25 u, melted the middle of the stack at 5000 K, held it at 3200 K for 4.5 ps, cooled it to 1400 K in 9 ps and then to 100 K, and relaxed it. r²SCAN at 500 eV (PAW, Γ point, dipole correction) then relaxed it for up to 12 steps, towards 0.12 eV/Å. Atoms tagged 0 stayed where the potentials put them, and those tagged 2 moved as one body. The undoped stacks' and crystalline oxides' values were calculated beforehand in the DFT code, with the same PAW files. A threshold shift is the vacuum step of a blank, which is the same stack with a layer of HfO₂, less this stack's.", "check_against_measurements": "This method missed its check: for six elements, differences between mean shifts were 0.32 V off, where 0.25 was allowed and predicting no change gives 0.44. That supports a large change's direction, and not its size. The other quantities are unchecked. No measured shift was compared for Po.", "limits": "There is no silicon channel, gate metal or fixed charge, and the layer was put at the interface by hand. The potentials have no explicit long-range electrostatics. PET-MAD's energies favour large dipoles more than r²SCAN's do, so it probably exaggerates differences between layers. The slab's free faces can set its gap. The melt's height is fixed by an assumed volume for each oxide, which the added thickness mostly repeats.", "note": "This is one small glass. Its step scatters from glass to glass by 0.6 to 1.2 V, depending on the layer, so only the mean of many is a prediction. A state's shares are as the DFT code divides it among the atoms, and another division would give other shares.", "zero_of_the_shifts": "The blank only adds HfO₂ to HfO₂, which should shift nothing, yet its vacuum step lies 0.26 ± 0.05 V from that of the stack with no layer, for an unknown cause. So the zero of these shifts is unsure by about that much, and those from the blank were mostly more negative than the measured ones.", "threshold_shift_of_all_cells_V": {"mean": -0.785, "standard_error": 0.059, "cells": 126, "mean_from_the_stack_with_no_layer": -0.517}, "r2SCAN": {"vacuum_step_hafnia_less_silica_eV": -0.478, "slab_gap_eV": 3.224, "highest_filled_state_shares": {"O": 0.9, "Si": 0.0, "Hf": 0.04, "Po": 0.05}, "lowest_empty_state_shares": {"O": 0.5, "Si": 0.02, "Hf": 0.02, "Po": 0.46}, "threshold_shift_V": -0.256, "largest_force_left_eV_per_angstrom": 0.192, "dopants": {"Po": {"effective_coordination_number": 3.86, "oxygen_bond_angstrom": 2.093, "share_of_its_oxygens_on_Si": 0.43, "share_of_its_oxygens_on_Hf": 0.54}}, "Si_O_Si_bridges": 37, "oxygens_on_one_Si": 22, "O_O_bonds": 0}, "structure_from_the_learned_potentials": {"cell_angstrom": [10.5, 10.5, 30.0], "elements": "O O Si O O O O O O O Si O O O Si Si O O Si Si O O Si Si O O Si O Si Si O Si Si Si Si Si O Si Si O Si O Si O O O O O Si O O O O O O Si O O O O O O O Si O O Si O O O O O O Hf Hf Hf O O O Hf O O O O O Hf O O O Hf Hf Hf O O O Hf O O O O O Hf O O O O O O O Hf O O O O Hf O Hf O O Hf Hf O O O Hf O O O O O Hf O Hf Hf Hf Hf O Hf O O O Hf O Hf O O O O O O O Po O O O Po O O Po Po Po Po Po Po O O O O", "tags": "101000101101001011110110100000111000111111111010111100001000001000010111221122212111221111121222212112122121221211111212211122222221111211122221111111111111111111111111", "positions_angstrom": [[8.332, 8.86, 10.239], [10.096, 2.97, 6.341], [1.046, 9.28, 11.342], [10.276, 7.886, 8.464], [8.275, 9.634, 7.821], [0.673, 5.413, 7.583], [8.36, 4.783, 10.66], [6.567, 9.819, 5.676], [1.234, 6.363, 10.016], [0.356, 4.217, 11.124], [7.968, 6.648, 6.69], [6.015, 6.248, 13.991], [10.433, 0.871, 7.886], [6.603, 4.826, 8.682], [8.196, 7.431, 19.842], [10.237, 1.318, 6.331], [5.813, 4.017, 16.061], [7.278, 0.532, 15.251], [9.981, 2.908, 15.939], [1.666, 5.138, 10.986], [8.426, 7.992, 5.834], [3.812, 2.184, 11.419], [6.161, 6.699, 12.473], [3.906, 7.888, 8.24], [2.18, 5.613, 12.422], [9.047, 0.356, 5.707], [1.273, 0.52, 8.717], [5.052, 3.951, 6.861], [8.095, 9.594, 6.208], [8.754, 8.41, 8.773], [6.349, 3.143, 10.711], [4.01, 8.711, 11.299], [3.166, 2.684, 10.003], [2.573, 0.771, 6.177], [4.541, 2.48, 7.312], [5.128, 10.182, 6.341], [4.947, 7.758, 12.192], [2.483, 2.568, 16.469], [8.654, 8.593, 11.796], [3.535, 2.206, 15.247], [6.788, 4.627, 10.292], [7.675, 7.405, 12.332], [4.728, 9.315, 16.974], [2.771, 4.236, 10.178], [1.267, 2.43, 13.18], [2.347, 10.496, 7.613], [4.323, 10.2, 11.791], [4.578, 6.407, 8.091], [9.536, 3.715, 10.383], [0.36, 5.813, 14.8], [6.005, 5.671, 11.238], [9.247, 2.27, 11.132], [7.896, 7.128, 8.259], [5.435, 1.147, 7.023], [3.135, 2.264, 6.515], [9.962, 4.317, 7.304], [8.296, 9.886, 12.7], [4.354, 2.448, 8.918], [2.32, 7.533, 8.002], [6.473, 6.124, 6.333], [8.878, 5.3, 6.58], [1.109, 0.936, 5.496], [4.193, 8.478, 9.716], [0.96, 6.769, 8.477], [9.624, 3.639, 8.75], [4.681, 8.892, 7.227], [5.628, 5.337, 7.484], [1.872, 1.811, 9.522], [3.78, 10.468, 5.417], [2.416, 8.446, 11.623], [9.323, 3.0, 14.428], [0.976, 9.862, 9.824], [5.704, 5.718, 22.572], [6.958, 2.216, 24.153], [7.396, 4.371, 17.475], [5.994, 2.151, 20.512], [8.427, 5.721, 22.759], [5.704, 2.217, 22.571], [5.666, 0.468, 24.528], [5.265, 6.05, 15.933], [5.665, 7.473, 24.528], [5.905, 4.604, 18.85], [4.944, 9.102, 18.599], [7.152, 2.28, 17.241], [0.412, 3.969, 24.52], [9.543, 7.469, 23.046], [7.69, 8.713, 19.042], [2.636, 5.639, 19.689], [3.173, 3.791, 17.194], [1.44, 9.847, 16.914], [0.265, 2.203, 20.457], [6.96, 9.215, 24.153], [9.729, 0.412, 20.97], [3.179, 2.22, 22.768], [5.707, 9.214, 22.57], [9.541, 3.969, 23.045], [0.412, 0.468, 24.521], [7.002, 7.366, 20.965], [8.428, 9.218, 22.76], [1.581, 0.157, 15.045], [1.634, 7.689, 20.493], [4.291, 7.472, 23.058], [4.97, 0.35, 16.589], [8.108, 7.467, 24.576], [2.853, 3.969, 24.58], [2.114, 2.819, 19.664], [5.665, 3.971, 24.528], [9.806, 1.348, 16.446], [8.106, 3.969, 24.572], [1.703, 9.218, 24.153], [10.027, 3.934, 20.991], [0.411, 7.469, 24.521], [8.16, 5.904, 19.267], [2.32, 1.232, 17.439], [3.858, 4.239, 18.951], [10.419, 9.932, 18.371], [3.087, 1.003, 19.442], [0.454, 5.713, 22.564], [9.318, 4.118, 16.795], [1.705, 5.717, 24.152], [6.96, 5.719, 24.153], [9.602, 7.688, 20.68], [4.548, 0.424, 20.892], [2.314, 9.544, 18.964], [9.542, 0.47, 23.047], [3.176, 9.221, 22.767], [2.852, 0.47, 24.583], [3.177, 5.72, 22.766], [0.451, 2.217, 22.566], [8.108, 0.468, 24.575], [4.292, 0.47, 23.059], [1.699, 0.605, 20.817], [0.6, 9.489, 20.335], [3.325, 7.619, 19.112], [6.022, 9.214, 20.365], [4.293, 3.971, 23.056], [4.69, 4.06, 20.961], [5.788, 1.934, 15.684], [4.276, 6.312, 17.834], [0.453, 9.214, 22.565], [8.424, 2.218, 22.759], [1.705, 2.218, 24.152], [2.851, 7.469, 24.581], [6.49, 5.269, 20.669], [3.2, 8.825, 16.766], [4.446, 7.733, 20.743], [9.379, 2.165, 18.972], [1.081, 3.077, 15.894], [7.353, 3.589, 20.871], [1.063, 0.052, 12.327], [5.58, 1.836, 13.576], [1.94, 6.898, 14.078], [6.978, 0.521, 20.007], [7.183, 6.096, 16.61], [5.624, 8.294, 16.073], [9.856, 6.788, 16.377], [10.283, 8.325, 11.782], [0.793, 8.171, 15.907], [0.609, 5.927, 20.077], [2.694, 1.016, 13.598], [5.737, 1.4, 11.637], [7.153, 9.145, 14.587], [8.539, 0.664, 17.973], [9.886, 1.579, 13.016], [8.768, 8.613, 15.562], [4.654, 2.247, 19.005], [0.584, 6.768, 18.122], [3.384, 6.036, 15.078]]}, "structure_after_r2SCAN": {"cell_angstrom": [10.5, 10.5, 30.0], "elements": "O O Si O O O O O O O Si O O O Si Si O O Si Si O O Si Si O O Si O Si Si O Si Si Si Si Si O Si Si O Si O Si O O O O O Si O O O O O O Si O O O O O O O Si O O Si O O O O O O Hf Hf Hf O O O Hf O O O O O Hf O O O Hf Hf Hf O O O Hf O O O O O Hf O O O O O O O Hf O O O O Hf O Hf O O Hf Hf O O O Hf O O O O O Hf O Hf Hf Hf Hf O Hf O O O Hf O Hf O O O O O O O Po O O O Po O O Po Po Po Po Po Po O O O O", "tags": "101000101101001011110110100000111000111111111010111100001000001000010111221122212111221111121222212112122121221211111212211122222221111211122221111111111111111111111111", "positions_angstrom": [[8.371, 8.89, 10.238], [10.096, 2.97, 6.341], [1.091, 9.338, 11.305], [10.276, 7.886, 8.464], [8.275, 9.634, 7.821], [0.673, 5.413, 7.583], [8.373, 4.866, 10.63], [6.567, 9.819, 5.676], [1.206, 6.412, 10.025], [0.344, 4.254, 11.1], [7.968, 6.648, 6.69], [6.006, 6.396, 13.917], [10.433, 0.871, 7.886], [6.603, 4.826, 8.682], [8.018, 7.575, 19.596], [10.237, 1.318, 6.331], [5.726, 4.236, 15.942], [7.227, 0.785, 15.185], [9.848, 3.126, 15.736], [1.659, 5.159, 10.944], [8.426, 7.992, 5.834], [3.771, 2.334, 11.418], [6.224, 6.905, 12.439], [3.906, 7.888, 8.24], [2.247, 5.643, 12.344], [9.047, 0.356, 5.707], [1.273, 0.52, 8.717], [5.052, 3.951, 6.861], [8.095, 9.594, 6.208], [8.754, 8.41, 8.773], [6.232, 3.421, 10.894], [4.054, 8.845, 11.248], [3.133, 2.728, 9.969], [2.573, 0.771, 6.177], [4.541, 2.48, 7.312], [5.128, 10.182, 6.341], [5.072, 8.046, 12.201], [2.346, 2.757, 16.27], [8.712, 8.726, 11.807], [3.42, 2.356, 15.078], [6.79, 4.794, 10.301], [7.764, 7.554, 12.412], [4.568, 9.562, 16.741], [2.717, 4.278, 10.053], [1.308, 2.578, 12.982], [2.347, 10.496, 7.613], [4.309, 10.388, 11.553], [4.578, 6.407, 8.091], [9.513, 3.752, 10.381], [0.363, 5.864, 14.651], [6.084, 5.997, 11.11], [9.186, 2.336, 11.15], [7.896, 7.128, 8.259], [5.435, 1.147, 7.023], [3.135, 2.264, 6.515], [9.962, 4.317, 7.304], [8.338, 10.057, 12.64], [4.354, 2.448, 8.918], [2.32, 7.533, 8.002], [6.473, 6.124, 6.333], [8.878, 5.3, 6.58], [1.109, 0.936, 5.496], [4.216, 8.469, 9.7], [0.96, 6.769, 8.477], [9.624, 3.639, 8.75], [4.681, 8.892, 7.227], [5.628, 5.337, 7.484], [1.865, 1.809, 9.52], [3.78, 10.468, 5.417], [2.477, 8.538, 11.626], [9.276, 3.209, 14.188], [0.995, 9.817, 9.76], [5.548, 5.867, 22.328], [6.803, 2.365, 23.909], [7.286, 4.587, 17.41], [5.847, 2.255, 20.278], [8.271, 5.869, 22.514], [5.548, 2.366, 22.327], [5.511, 0.616, 24.284], [5.192, 6.262, 15.837], [5.509, 7.622, 24.283], [5.638, 4.98, 18.608], [4.668, 9.304, 18.376], [7.028, 2.506, 17.186], [0.256, 4.118, 24.275], [9.387, 7.618, 22.802], [7.466, 8.815, 18.762], [2.388, 5.763, 19.444], [3.057, 3.97, 16.99], [1.224, 10.024, 16.609], [0.18, 2.338, 20.225], [6.805, 9.364, 23.909], [9.593, 0.567, 20.708], [3.023, 2.368, 22.523], [5.551, 9.362, 22.325], [9.385, 4.117, 22.801], [0.257, 0.617, 24.276], [6.84, 7.509, 20.731], [8.273, 9.366, 22.515], [1.205, 0.48, 14.783], [1.438, 7.841, 20.274], [4.135, 7.62, 22.813], [4.959, 0.604, 16.525], [7.952, 7.616, 24.332], [2.697, 4.118, 24.335], [2.041, 2.938, 19.45], [5.509, 4.12, 24.284], [9.625, 1.568, 16.206], [7.95, 4.118, 24.327], [1.548, 9.366, 23.909], [9.937, 4.101, 20.724], [0.255, 7.617, 24.276], [8.031, 6.015, 19.091], [2.156, 1.408, 17.205], [3.654, 4.364, 18.788], [10.225, 10.07, 18.102], [2.978, 1.096, 19.147], [0.299, 5.862, 22.319], [9.158, 4.336, 16.568], [1.549, 5.865, 23.908], [6.804, 5.868, 23.908], [9.412, 7.86, 20.436], [4.396, 0.547, 20.634], [2.122, 9.616, 18.597], [9.386, 0.618, 22.803], [3.02, 9.37, 22.523], [2.696, 0.618, 24.338], [3.021, 5.869, 22.522], [0.296, 2.365, 22.321], [7.952, 0.616, 24.33], [4.137, 0.618, 22.814], [1.572, 0.695, 20.492], [0.414, 9.611, 20.054], [3.124, 7.754, 18.974], [5.854, 9.353, 20.119], [4.137, 4.12, 22.812], [4.551, 4.19, 20.732], [5.701, 2.176, 15.592], [4.032, 6.64, 17.575], [0.298, 9.363, 22.321], [8.269, 2.367, 22.515], [1.55, 2.367, 23.907], [2.695, 7.618, 24.336], [6.313, 5.423, 20.444], [3.082, 9.319, 16.18], [4.302, 7.84, 20.538], [9.377, 2.321, 18.708], [0.95, 3.286, 15.711], [7.199, 3.712, 20.43], [1.097, 0.186, 12.156], [5.513, 1.903, 13.498], [1.904, 6.946, 13.942], [6.849, 0.633, 19.79], [7.126, 6.309, 16.507], [5.545, 8.542, 15.91], [9.704, 6.889, 16.102], [10.333, 8.417, 11.817], [0.707, 8.264, 15.732], [0.372, 6.041, 19.91], [2.624, 1.128, 13.494], [5.69, 1.576, 11.56], [7.094, 9.416, 14.532], [8.414, 0.864, 17.763], [9.937, 1.671, 13.005], [8.658, 8.903, 15.564], [4.53, 2.403, 18.769], [0.16, 6.804, 17.905], [3.371, 6.144, 14.91]]}, "run_times": ["melt and quench of 2 cells with the learned potential PET-MAD, 64 runs (168 atoms): 2,073 to 5,626 s each on 4 vCPUs (AMD EPYC, Intel Xeon).", "r²SCAN relaxation, 128 runs (168 atoms): 518 to 2,267 s each on 16 vCPUs (AMD EPYC, Intel Xeon).", "HSE06 single point, 4 runs (168 atoms): 678 to 897 s each on 16 vCPUs (AMD EPYC)."]}